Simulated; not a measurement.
{"formula": "InGeSe", "space_group": "R-3m", "property": "point defect", "of": {"defect": "Se vacancy"}, "method": {"name": "DD-RSH-CAM supercell at one k-point, with the atoms held where r²SCAN+rVV10 left them after a search in PBEsol, and corrected for its size", "program": "VASP 6.6.1, with our DFT code for the band gap and the permittivities, and pydefect 0.10.1 for the correction", "known_error": "Seven anion vacancies' levels were 0.2 eV from measured ones on average."}, "notes": ["Those differ slightly, which adds to the error of any difference between the runs, and can by itself fail a check.", "VASP then ran DD-RSH-CAM on four of the defect's structures and on the perfect cell, with the atoms held. Those are the states that were stable in r²SCAN or might become so, and the hybrid hasn't tested any other charge. The valence-band top is the perfect cell's highest level, moved by r²SCAN's step from its k-point to the true top, and the gap of 0.9 eV is DD-RSH-CAM's by our DFT code. DD-RSH-CAM's share of exact exchange falls from 100% at short range to 10% at long range, which is the inverse of the crystal's electronic permittivity, and is half way between at 0.4 Å."], "caution": "Some of these results are doubtful; see the notes after them.", "values": {"host_band_gap_eV": 0.94, "stable_charges": [0], "transition_levels": []}, "structure": {"cell": {"a": 4.016, "c": 35.146}, "sites": [["In", "6c", 0, 0, 0.2529], ["Ge", "6c", 0, 0, 0.1784], ["Se", "6c", 0, 0, 0.3779]], "relaxed_in": "r²SCAN+rVV10", "starting_structure": "a calculated one from the Alexandria database"}, "ground_state": {"method": "r²SCAN+rVV10", "program": "our DFT code", "energy_above_hull_meV_per_atom": 6, "magnetic_order": "none"}, "notes_on_the_results": {"notes": ["Charges from +2 to −2 were calculated, in a supercell of 48 atoms whose images lie 10.6 Å apart. There, at one mean-value k-point, away from Γ, VASP relaxed 15 defect structures with PBEsol, and then, with r²SCAN+rVV10, the best at each charge that the defect held. A relaxation stops, often at its first step in the second functional, once it is predicted to gain under 4 meV more in the first or 8 meV in the second, and that gain is counted. One that runs out of steps may have up to 50 meV left. The size correction (after Kumagai and Oba) uses a static permittivity of 8.6 to 12.0 by axis, from our DFT code's perturbation theory with r²SCAN. That functional gives this crystal a direct gap of only 0.43 eV, so the permittivity is a rough one, from a coarse k-mesh that avoids the points of high symmetry.", "The defect is neutral at every Fermi level, with no level found in the gap. No positive state was found to be stable in the gap (though the crossing (+1/0) lies only 0.07 eV inside the valence band). No negative state was found to be stable in the gap (though the crossing (0/−1) lies only 0.04 eV inside the conduction band).", "Counting from the valence-band top, the study from r²SCAN+rVV10's energies, in HSE06's gap of 0.7 eV, has (0/−1) at 0.73 eV. That puts (0/−1) 0.02 eV below HSE06's conduction-band bottom.", "At a charge of 0, its 3 nearest In (at first 2.64 Å away) move about 0.3 Å inwards.", "The remaining notes are on the crystal's structure and ground state.", "In r²SCAN+rVV10, a gap as narrow as this crystal's is often half the real one, or less."]}, "run_times": {"this_property": ["Our DFT code, r²SCAN DFPT permittivity and Born charges with their ground state (6 atoms, 338 k-points, further k-points of its own for the field's response): 2.2 min on 4 vCPUs (AMD EPYC 9R45).", "Our DFT code, RPA@r²SCAN dielectric matrix at one q-point with its ground state (6 atoms, 4 k-points, 683 empty bands, 150 eV screening cutoff): 7 s on 16 vCPUs (Intel Xeon).", "Our DFT code, DD-RSH-CAM single point (6 atoms, 98 k-points): 29 s on 16 vCPUs (Intel Xeon).", "Our DFT code, r²SCAN single point, 2 runs (6 atoms): 4 s (100 k-points) and 13 s (338 k-points) on 4 vCPUs.", "Our DFT code, r²SCAN single point with band energies, 3 runs (6 atoms): from 6 s (98 k-points, bands at 4 k-points) to 8 s (169 k-points, bands at 88 k-points) on 4 vCPUs, summing to 21 s.", "Our DFT code, HSE06 single point (6 atoms, 98 k-points): 21 s on 16 vCPUs (AMD EPYC).", "Our DFT code, r²SCAN DFPT permittivity and Born charges with their ground state (6 atoms, 64 k-points): 5.1 min on 4 vCPUs (AMD EPYC).", "Our DFT code, r²SCAN DFPT Γ-point phonons with their ground state (6 atoms, 64 k-points): 9.5 min on 4 vCPUs (AMD EPYC).", "pydefect, finite-size charge corrections, 19 runs: 2 to 4 s each on 4 vCPUs, summing to 44 s.", "Its runs, timed or not, include those on the perfect crystal, and the semilocal search for the defect's structures."]}}